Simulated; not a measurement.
{"formula": "Tl2HgBr4", "space_group": "C2/m", "property": "refractive index and optical absorption", "method": {"name": "r²SCAN+rVV10 by independent particles, moved to HSE06's gap, without excitons, local fields, phonons or spin–orbit coupling", "program": "dft", "known_error": "In our tests on 54 crystals with direct gaps over 1.2 eV, it missed the refractive index measured below the gap by 3% on average, while Abbe numbers were about a quarter too high, and absorption near the edge was often only half the measured."}, "notes": ["If p, d or f levels of Tl and Hg form a band edge, spin–orbit coupling mixes them, which can brighten a weak or forbidden transition, though not one that parity forbids, and can shrink the spread between polarisations.", "The onsets share the error of HSE06's gap. In our tests on 150 semiconductors to which it gave 1 to 4 eV, HSE06 missed the measured gap by 0.3 eV on average, and was up to about 1 eV too narrow in ionic ones.", "In our tests on five halides of Tl or Pb, HSE06's gap with the coupling was 0.4 to 1.0 eV narrower than the measured one.", "Coordinates of k are in the reciprocal axes of the conventional cell.", "The remaining notes are on the crystal's structure and ground state.", "Without spin–orbit coupling, the gap in r²SCAN+rVV10 of a halide of Tl or Pb is typically about 10% too narrow."], "caution": "Some of these results are doubtful; see the notes after them.", "values": {"refractive_index_at_long_wavelengths": 2.25, "electronic_permittivity": 5.05, "refractive_index_at_589_nm": 2.39, "refractive_index_at_589_nm_by_polarisation": {"along a": 2.28, "along b": 2.39, "perpendicular to the ab plane": 2.49}, "birefringence_at_long_wavelengths": 0.172, "birefringence_at_589_nm": 0.209, "abbe_number": 10, "onset_of_direct_absorption_at_1_per_μm_eV": 2.97, "onset_above_band_gap_eV": 0.2, "onset_of_direct_absorption_at_10_per_μm_eV": 3.29, "direct_absorption_at_589_nm_per_μm": 0, "efficiency_of_an_ideal_solar_cell_0.5_μm_thick_by_direct_absorption_percent": 5.0}, "structure": {"cell": {"a": 13.297, "b": 4.502, "c": 8.589, "beta": 118.85}, "sites": [["Tl", "4i", 0.3487, 0, 0.3104], ["Hg", "2a", 0, 0, 0], ["Br", "4i", 0.0532, 0, 0.333], ["Br", "4i", 0.3345, 0, 0.9245]], "relaxed_in": "r²SCAN+rVV10", "starting_structure": "a calculated one from the Alexandria database"}, "ground_state": {"method": "r²SCAN+rVV10", "program": "dft", "energy_above_hull_meV_per_atom": 27, "magnetic_order": "none"}, "notes_on_the_results": {"notes": ["Every transition is moved up by 0.54 eV, which makes the least direct gap 2.77 eV, as in HSE06. That is also its band gap.", "The transition across r²SCAN+rVV10's least direct gap, at the zone-boundary point k = (1, 0, 0), is forbidden or nearly so: its Kane energy 2|p|²/m is under 0.01 eV. The first transition at that point whose mean Kane energy is 1 eV or more lies 0.23 eV higher.", "Some polarisation reaches 1 per μm at 2.95 eV, and at 3.11 eV all of them do, a spread of 0.16 eV. The first polarisation lies along b and the last at 25° from c, 90° apart.", "Up to 10 eV, the mean ε₂, smoothed by 0.1 eV, has a peak of 7.9 at 6.2 eV.", "Sunlight (AM1.5G) offers 3.3 mA/cm² above the band gap of 2.77 eV, of which a film 500 nm thick on a mirror, with no reflection at its front, absorbs 2.2. With only the radiative loss of a perfect absorber with that gap, a film's efficiency would be 5.0%.", "Spin–orbit coupling, which is left out, narrows the least direct gap by 0.09 eV, and may move the onsets by as much. The Abbe number would be lower, with the edge so near to blue light.", "The remaining notes are on the crystal's structure and ground state.", "The crystal's strongest bonds, judged by their lengths, formed layers before its relaxation, and now form a three-dimensional network."]}, "run_times": {"this_property": ["HSE06 single point with band energies (7 atoms, 45 k-points, bands at 8 k-points): 18 s on 16 vCPUs (Intel Xeon).", "r²SCAN+rVV10 single point with independent-particle optics (7 atoms, 72 k-points, 36-point k-mesh for the optics, 77 bands, k·p interpolation between the k-points): 23 s on 4 vCPUs (AMD EPYC).", "r²SCAN+rVV10 single point with independent-particle optics (7 atoms, 72 k-points, 1 k-point for the optics, 15 empty bands): 14 s on 4 vCPUs (AMD EPYC).", "Together these used 7.3 vCPU-minutes."]}}